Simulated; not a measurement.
{"formula": "Ac2ZnCoO6", "space_group": "R-3", "property": "electric field gradients and quadrupole couplings", "method": {"name": "r²SCAN+U (U = 2.3 eV on Co)", "program": "dft", "known_error": "In our tests on 74 crystals, none a known magnet or with a U, 83 quadrupole couplings lay typically 10% from the measured ones, but small ones can be far off, and in four salts with nearly degenerate d orbitals Fe's Mössbauer splittings were mostly 1.6 to 3 times too large."}, "notes": ["The gradients are for atoms at rest. Vzz is the tensor's principal value of largest size. A coupling is the size of eQVzz/h, for the isotope's tabulated quadrupole moment Q (Stone, IAEA, INDC(NDS)-0833, 2021).", "We haven't compared a gradient at Ac with measurement, so the known error doesn't cover it.", "The gradients are those of the magnetic state, whose order, uneven filling of the orbitals or slight distortion can give a site a gradient or an asymmetry that the structure's symmetry forbids. Where it makes a site's atoms differ, the largest is given. An NQR line leaves out the hyperfine field of that order, which would split it.", "The values leave out spin–orbit coupling.", "The remaining notes are on the crystal's structure and ground state.", "In our tests on oxides, the gap in r²SCAN with a U missed measured ones by 0.5 eV on average, and was about as often too wide as too narrow.", "r²SCAN+U can choose the wrong magnetic order, or give one to a crystal that really has none."], "caution": "The crystal's structure or ground state is in some doubt; see the notes after the results.", "values": {"sites": {"Zn": {"Vzz_1e21_V_per_m2": 0.161, "asymmetry": 0.33, "isotope": "67Zn", "quadrupole_coupling_size_MHz": 0.476, "highest_NQR_line_MHz": 0.14}, "Co": {"Vzz_1e21_V_per_m2": 14.2, "asymmetry": 0.02, "Vzz_axis": "along c", "isotope": "59Co", "quadrupole_coupling_size_MHz": 144, "highest_NQR_line_MHz": 30.9}, "Ac": {"Vzz_1e21_V_per_m2": 4.09, "asymmetry": 0.01}, "O": {"Vzz_1e21_V_per_m2": 10.3, "asymmetry": 0.14, "isotope": "17O", "quadrupole_coupling_size_MHz": 6.38, "highest_NQR_line_MHz": 1.91}}}, "structure": {"cell": {"a": 5.56, "c": 13.559}, "sites": [["Zn", "3a", 0, 0, 0], ["Co", "3b", 0, 0, 0.5], ["Ac", "6c", 0, 0, 0.25], ["O", "18f", 0.0133, 0.4857, 0.247]], "relaxed_in": "r²SCAN+U (U = 2.3 eV on Co)", "starting_structure": "a guess, made by putting other elements into another crystal's structure, and relaxing or resizing it with learned potentials"}, "ground_state": {"method": "r²SCAN+U", "program": "dft", "energy_above_hull_meV_per_atom": 0, "magnetic_order": "antiferromagnetic"}, "notes_on_the_results": {"notes": ["By Löwdin's projections, Co's d orbitals hold 7.07 electrons, and dxy + dx²−y² − (dxz + dyz)/2 − dz² is +0.47, with z along the axis of Vzz. These counts move charge from anions to cations, so they compare only between sites with like neighbours, and to about 0.03 electron. A positive imbalance makes Vzz more positive, but uneven p orbitals, which aren't counted, often outweigh it.", "The remaining notes are on the crystal's structure and ground state.", "The electrons with a U may settle in several states, and this is the lowest that a search found in this cell."]}, "run_times": {"this_property": ["r²SCAN+U single point with electric field gradients (20 atoms, 162 k-points, spin-polarised): 36 s on 16 vCPUs (Intel Xeon).", "r²SCAN+U single point (20 atoms, 162 k-points, spin-polarised): 70 s on 16 vCPUs (Intel Xeon).", "Together these used 28 vCPU-minutes."]}}